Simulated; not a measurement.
{"formula": "C26H24Cl2CoN4O8", "space_group": "P-1", "property": "orbital make-up of the electronic states", "method": {"name": "r²SCAN+rVV10, with Löwdin's projections of the states", "program": "our DFT code", "known_error": "In our tests on 61 crystals, our DFT code and VASP agreed within 0.05 eV on a centre and 1 point on a share nine times in ten, but another choice of orbitals often changes a share by 10 to 60% of itself, and typically moves a centre by 0.1 eV, or by 0.3 for an early metal's d and 0.7 for a metal's p."}, "notes": ["Our DFT code projects the states on free atoms' orbitals, made orthogonal by Löwdin's method, and our own script averages over energy, so counts and shares are approximate.", "A shell's centre is the mean energy of the middle 80% of its filled states, over all its element's atoms, and its marks are the means around their 10% and 90% points. Its count includes its share of the bonds, so a formally empty shell has one too.", "Energies are from the valence-band top, and states are counted down to −12 eV. A shell may have gaps between its marks, so its centre is a mean and needn't be a level. Weight in a distant band can pull a mark far out, and the centre too.", "The shares of the highest filled and the lowest empty state are means over any states that are degenerate with them. Those within 0.3 eV can differ, since a flatter band nearby can outweigh that state.", "The rest of the states lies in shells that aren't named, such as most elements' outer s, or in no orbital, as between the atoms. Most metals' empty p shells aren't projected on, so their neighbours' counts and shares take in part of that weight.", "The remaining notes are on the crystal's structure and ground state.", "Without a U, the gap in r²SCAN+rVV10 of a compound with moments on an open d shell can be several times too narrow.", "r²SCAN+rVV10 can choose the wrong magnetic order, or give one to a crystal that really has none."], "caution": "Some of these results are doubtful; see the notes after them.", "structure": {"cell": {"a": 7.601, "b": 9.771, "c": 9.684, "alpha": 77.49, "beta": 85.01, "gamma": 71.04}, "sites": [["N", "2i", 0.0059, 0.783, 0.0859], ["N", "2i", 0.3407, 0.5604, 0.8535], ["H", "2i", 0.0108, 0.6087, 0.7462], ["H", "2i", 0.0442, 0.8159, 0.4886], ["H", "2i", 0.1492, 0.2657, 0.6509], ["H", "2i", 0.2331, 0.8946, 0.8318], ["H", "2i", 0.2509, 0.1755, 0.9981], ["H", "2i", 0.2595, 0.4673, 0.29], ["H", "2i", 0.2604, 0.7235, 0.1789], ["H", "2i", 0.2433, 0.6431, 0.7922], ["H", "2i", 0.3677, 0.8439, 0.9615], ["H", "2i", 0.4155, 0.0639, 0.2246], ["H", "2i", 0.4388, 0.5906, 0.8945], ["H", "2i", 0.3944, 0.8478, 0.6391], ["Co", "1a", 0, 0, 0], ["C", "2i", 0.0081, 0.4985, 0.7942], ["C", "2i", 0.0493, 0.0877, 0.2668], ["C", "2i", 0.0984, 0.1764, 0.4792], ["C", "2i", 0.1401, 0.2576, 0.9343], ["C", "2i", 0.1458, 0.6849, 0.165], ["C", "2i", 0.1439, 0.5434, 0.2267], ["C", "2i", 0.1536, 0.3971, 0.8767], ["C", "2i", 0.1725, 0.1211, 0.3578], ["C", "2i", 0.2048, 0.2234, 0.5566], ["C", "2i", 0.3209, 0.4298, 0.9121], ["C", "2i", 0.3562, 0.1102, 0.3165], ["C", "2i", 0.3846, 0.2175, 0.5096], ["C", "2i", 0.4629, 0.1599, 0.3913], ["O", "2i", 0.1229, 0.0024, 0.1817], ["O", "2i", 0.1235, 0.8476, 0.7229], ["O", "2i", 0.271, 0.9281, 0.9119], ["O", "2i", 0.4358, 0.336, 0.9969], ["Cl", "2i", 0.4851, 0.7153, 0.399]], "relaxed_in": "r²SCAN+rVV10", "starting_structure": "a measured one from the Crystallography Open Database"}, "values": {"filled_shells": {"N 2p": {"electrons_per_atom": 3.6, "centre_eV": -5.94, "lower_mark_eV": -10.4, "upper_mark_eV": -2.4}, "H 1s": {"electrons_per_atom": 0.6, "centre_eV": -7.22, "lower_mark_eV": -10.4, "upper_mark_eV": -4.2}, "Co 3d": {"electrons_per_atom": 7.2, "centre_eV": -1.77, "lower_mark_eV": -4.9, "upper_mark_eV": 0.0}, "C 2p": {"electrons_per_atom": 2.5, "centre_eV": -5.87, "lower_mark_eV": -10.0, "upper_mark_eV": -2.2}, "O 2p": {"electrons_per_atom": 4.8, "centre_eV": -4.5, "lower_mark_eV": -8.5, "upper_mark_eV": -2.0}, "Cl 3p": {"electrons_per_atom": 5.1, "centre_eV": -4.07, "lower_mark_eV": -7.5, "upper_mark_eV": -2.3}}, "shares_within_0.3_eV_of_the_valence_band_top_percent": {"Co 3d": 75, "O 2p": 10, "N 2p": 6, "C 2p": 5, "H 1s": 1, "the rest": 4}, "shares_within_0.3_eV_of_the_conduction_band_bottom_percent": {"C 2p": 49, "Co 3d": 31, "N 2p": 11, "O 2p": 6, "the rest": 3}, "shares_of_the_highest_filled_state_percent": {"Co 3d": 87, "C 2p": 6, "O 2p": 5, "the rest": 1}, "shares_of_the_lowest_empty_state_percent": {"C 2p": 72, "N 2p": 17, "O 2p": 7, "the rest": 5}, "other_spins_edge_below_the_valence_band_top_eV": 0.21, "other_spins_edge_above_the_conduction_band_bottom_eV": 0.01, "top_and_bottom_have_opposite_spins": false}, "ground_state": {"method": "r²SCAN+rVV10", "program": "our DFT code", "energy_above_hull_meV_per_atom": 211, "magnetic_order": "ferromagnetic", "kind_of_order_is_decided_in_this_method": false}, "notes_on_the_results": {"notes": ["What a shell has below the lowest energy that is counted, as in the 2s bands of N, O and F, is left out, so its count can be short. That limit may run through a band here, so the marks and centres of N 2p and H 1s may depend on it.", "The remaining notes are on the crystal's structure and ground state.", "Its volume ends 6% smaller than in the measured structure from which it began. The calculation leaves out thermal and zero-point expansion.", "The magnetic order is undecided, since the lowest states are too close to rank with confidence. The spins lie 7.6 Å or more apart and hardly couple, so they would be paramagnetic at all but the lowest temperatures.", "With one of its ions in another spin state, the crystal lies about as low, and the real one may be in that state."]}, "run_times": {"this_property": ["Our DFT code, r²SCAN+rVV10 single point with density of states (65 atoms, 36 k-points, 288-point k-mesh for the density of states, spin-polarised): 24 min on 16 vCPUs (Intel Xeon)."]}}